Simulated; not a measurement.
{"formula": "YPtAs", "space_group": "P6_3/mmc", "property": "optical response and colour of a metal", "method": {"name": "r²SCAN", "program": "dft", "known_error": "In our tests on 21 metals, its reflectance near 633 nm missed the measured one by 4 percentage points in the median, but by 19 to 28 in copper, TiN and AuAl₂, and in an earlier test by 38 in VN."}, "notes": ["The spectrum is that of independent particles, without local fields or spin–orbit coupling. The free electrons' damping isn't calculated, but taken as 0.1 eV. The transitions between bands are smeared by 0.1 eV, and their lifetimes, which would smooth peaks and dips, are left out.", "A reflectance is a flat surface's at normal incidence, and the colour is that of its mirror reflection in daylight. They and ε are means over polarisations. The film is free-standing and has that mean ε, and the sunlight is AM1.5G. The sphere is far smaller than the wavelength, and a value for a range is a mean over photon energy.", "The lowest plasmon is taken as the first energy at which ε₁ rises through zero with an ε₂ under 2, or under 5 if that zero is sharp. The strongest peak of energy loss can lie far higher. Over 8 eV ε₁ often grazes zero, so the plasmon can be many eV wide, and another zero could have counted. Its energy hasn't been tested against measurement."], "values": {"unscreened_plasma_energy_of_free_electrons_eV": 3.02, "least_unscreened_plasma_energy_over_polarisations_eV": 2.76, "polarisation_of_plasmon_and_onset": "along c", "lowest_plasmon_eV": 14.44, "interband_onset_eV": null, "reflectance_percent": {"450 nm": 39, "550 nm": 43, "633 nm": 44, "650 nm": 44}, "permittivity_at_633_nm": {"ε1": 5.5, "ε2": 14}, "interband_ε2": {"0.5 eV": 9.5, "0.75 eV": 35, "1 eV": 20, "1.25 eV": 19, "1.5 eV": 20, "2 eV": 14, "3 eV": 11, "5 eV": 9.2}, "colour_CIELAB": {"L*": 72, "a*": -1, "b*": 4, "C*": 4}, "sunlight_absorbed_by_an_opaque_piece_percent": 53, "daylight_through_a_10_nm_film_percent": 31, "width_of_hyperbolic_range_eV": 0.0, "absorption_of_a_small_sphere_in_water_um2_per_um3": {"400 to 700 nm": 15, "700 to 1350 nm": 6.0}, "mean_interband_ε2_from_800_to_2500_nm": 22}, "structure": {"cell": {"a": 4.268, "c": 15.354}, "sites": [["Y", "2a", 0, 0, 0], ["Y", "2b", 0, 0, 0.25], ["Pt", "4f", "1/3", "2/3", 0.1346], ["As", "4f", "1/3", "2/3", 0.6172]], "relaxed_in": "r²SCAN", "starting_structure": "a calculated one from the Materials Project"}, "ground_state": {"method": "r²SCAN", "program": "dft", "energy_above_hull_meV_per_atom": 0, "magnetic_order": "none"}, "notes_on_the_results": {"notes": ["The free electrons' plasma energy is 3.02 eV (2.8 across c and 3.5 along c). The plasmon is given for light polarised along c, where the crystal conducts best. That polarisation's ε₁ first rises through zero at 0.73 eV, but with an ε₂ of 21 that is too damped to count as a plasmon. The lowest zero that is sharp, or has little loss, is the plasmon at 14.44 eV.", "Up to 8 eV, the mean ε₂ of the transitions between bands has local peaks of 34 at 0.8 eV and 8.7 at 7.4 eV. For light polarised along c, the ε₂ of the transitions between bands is already over 1 at 0.3 eV, the lowest energy that is looked at, so no onset is given. A clear window, in which it stays under 1 just above the plasmon, is looked for only where the plasmon lies under 5 eV.", "At 633 nm, depending on the polarisation, it reflects 45% across c and 42% along c, a contrast of 2 points by the unrounded values.", "The absorption of a small sphere of it in water has no strong, clear peak between 0.5 and 5 eV, but rises to 41 μm² per μm³ by 5 eV. The sphere's plasmon needs ε₁ near −3.5 and a small ε₂.", "From 1.47 eV to 1.84 eV, ε₁ is negative for one polarisation and positive for another, and that is the widest of several such stretches. But to count as hyperbolic it has to be larger in size than ε₂ in both, and no such range is 0.05 eV wide. Within that stretch it comes nearest at 1.56 eV, where ε is 8.5 + 22i across c and −0.78 + 16i along c."]}, "run_times": {"this_property": ["r²SCAN single point with independent-particle optics (12 atoms, 300 k-points, 110 empty bands): 40 min on 4 vCPUs (AMD EPYC)."]}}